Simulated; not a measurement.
{"formula": "CuMnRuO6", "space_group": "P-31c", "property": "relaxed structure and formation energy", "method": {"name": "r²SCAN+U (U = 1.7 eV on Mn)", "program": "dft", "known_error": "On oxides and halides with a U in our tests, it missed measured formation enthalpies by 0.03 eV per atom and volumes by 1% on average. Its competing phases and elements may have used any of our builds. Put on one zero, their energies agreed within 0.13 meV per atom in nine of ten, but about one magnetic run in fifty ended in another state."}, "notes": ["A learned potential took the relaxation's first steps, and DFT finished it. No distortion of lower symmetry was looked for, except any that an order of spins or orbitals brings, so the crystal may be unstable against one.", "The hull is built from a list of measured and predicted phases of these elements, in the same method. Most of those were relaxed by a learned potential and then loosely by DFT, which in a few left the potential's cell as it was.", "The energies of the metals with a U, and of O₂, F₂ and Cl₂, each have a shift that is fitted to measured formation enthalpies.", "The states at the Fermi level are averaged over about 0.1 eV.", "The formation energy is relative to fcc Cu, Mn's fitted energy, hcp Ru and O₂'s fitted energy.", "Our list of phases has no other structure of this formula, so none was compared.", "r²SCAN binds monovalent Cu in oxides too weakly against divalent Cu and the metal, by about 0.1 eV for each Cu atom in our test against measurement. So it makes Cu₂O unstable against CuO and Cu, though the real one is stable.", "The calculation leaves out spin–orbit coupling, which is strong on Ru, and can change or remove the moments, and with them the order and any gap.", "r²SCAN+U can choose the wrong magnetic order, or give one to a crystal that really has none."], "caution": "Some of these results are doubtful; see the notes after them.", "structure": {"cell": {"a": 4.893, "c": 8.602}, "sites": [["Cu", "2b", 0, 0, 0], ["Mn", "2c", "1/3", "2/3", 0.25], ["Ru", "2d", "2/3", "1/3", 0.25], ["O", "12i", 0.0047, 0.3528, 0.129]], "relaxed_in": "r²SCAN+U (U = 1.7 eV on Mn)", "before_relaxation": {"source": "a calculated one from the Alexandria database", "space_group": "P-31c", "cell": {"a": 4.977, "c": 8.746}, "sites": [["Cu", "2b", 0, 0, 0], ["Mn", "2c", "1/3", "2/3", 0.25], ["Ru", "2d", "2/3", "1/3", 0.25], ["O", "12i", 0.001, 0.3528, 0.1289]]}}, "values": {"formation_energy_eV_per_atom": -1.195, "energy_above_hull_meV_per_atom": 65, "band_gap_eV": 0.0, "states_at_fermi_level_per_eV_per_atom": 0.44, "unenhanced_sommerfeld_coefficient_mJ_per_K2_per_mol_of_atoms": 1.05, "density_g_per_cm3": 5.88, "volume_Å3_per_atom": 9.91, "magnetic_order": "ferrimagnetic", "kind_of_order_is_decided_in_this_method": true, "net_moment_μB_per_formula_unit": 4.0, "dimensions_of_bonding": 3, "is_polar": false, "nearest_neighbours_Å": {"Mn–O": 1.89, "Ru–O": 1.92, "Cu–O": 2.04}, "neighbours": {"Cu": "6 O at 2.04 Å [CuO₆ octahedron, angles 87 to 93°]", "Mn": "6 O at 1.89 Å [MnO₆ octahedron, angles 85 to 92°]", "Ru": "6 O at 1.92 Å [RuO₆ octahedron, angles 83 to 93°]", "O": "1 Mn at 1.89 Å, 1 Ru at 1.92 Å and 1 Cu at 2.04 Å"}, "shortest_distances_of_other_pairs_Å": {"Mn–Ru": 2.82, "Cu–Mn": 3.55, "Cu–Ru": 3.55}, "lowest_mixture_of_other_formulas": [{"formula": "CuRu2O6", "space_group": "P4_2/mnm", "share_of_atoms": 0.5, "formation_energy_eV_per_atom": -1.1, "structure_is_by_analogy": true}, {"formula": "MnO2", "space_group": "P4_2/mnm", "share_of_atoms": 0.333, "formation_energy_eV_per_atom": -1.836, "structure_is_from": "the Materials Project"}, {"formula": "Cu3O4", "space_group": "P2_1/c", "share_of_atoms": 0.13, "formation_energy_eV_per_atom": -0.753, "structure_is_by_analogy": true}, {"formula": "O2", "share_of_atoms": 0.037}], "energy_above_that_mixture_meV_per_atom": 65}, "notes_on_the_results": {"notes": ["Through its 6 O, Cu shares corners with 6 Mn and 6 Ru. Through its 6 O, Mn shares edges with 3 Ru, and corners with 6 Cu. Through its 6 O, Ru shares edges with 3 Mn, and corners with 6 Cu.", "The Mn and Ru ions lie on a symmetry axis and, by a rough count from the net moment, may have their d level partly filled. Uniform strains that split it led to no clearly lower state, but no run started from a Jahn–Teller distortion that alternates from ion to ion. So r²SCAN+U could have missed a gap that needs such a distortion, or an order of the orbitals or charges.", "Occupations of the d shells' natural orbitals, out of 1 for each spin, with U = 1.7 eV on Mn: Mn, majority 0.99 × 3, 0.49 × 2 and minority 0.32 × 2, 0.14 × 2, 0.13.", "The electrons with a U may settle in several states, and this is the lowest that a search found in this cell.", "The crystal comes out as a metal with its U, which suits insulators: a U favours moments, and an order of charges or orbitals that would open a gap can be missed."]}, "run_times": {"relaxation_and_ground_state": ["The learned potential PET-OMat, first guess at the structure, which DFT may not use (18 atoms): 9 s on 4 vCPUs (AMD EPYC).", "r²SCAN+U single point, 4 runs (18 atoms, spin-polarised): from 33 s to 4.3 min (both of those: 144 k-points, light settings) on 4 vCPUs (AMD EPYC), summing to 8.7 min.", "r²SCAN+U single point (18 atoms, 144 k-points, spin-polarised, light settings): 16 s on 16 vCPUs (AMD EPYC).", "r²SCAN+U search for the lowest filling of the orbitals, 2 runs (18 atoms, 18 k-points, spin-polarised, light settings): 13 to 18 s each on 4 vCPUs (AMD EPYC).", "r²SCAN+U single point, 22 runs (18 atoms): from 8 s (48 k-points, spin-polarised, light settings) to 39 s (75 k-points, spin-polarised) on 4 vCPUs (AMD EPYC), summing to 7.5 min.", "r²SCAN+U single point, 15 runs (spin-polarised): from 10 s (36 atoms, 72 k-points, light settings) to 31 s (18 atoms, 600 k-points) on 16 vCPUs (AMD EPYC), summing to 4.5 min.", "r²SCAN+U relaxation, 3 runs (18 atoms, spin-polarised): from 26 s (320 k-points, 5 steps) to 28 s (144 k-points, 8 steps) on 16 vCPUs (AMD EPYC), summing to 81 s.", "r²SCAN+U single point with band energies, 2 runs (18 atoms, 600 k-points, spin-polarised): 22 s (bands at 23 k-points) and 32 s (bands at 151 k-points) on 16 vCPUs (AMD EPYC).", "Together these used 3.0 vCPU-hours."]}}